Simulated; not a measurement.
{"formula": "BaSrCuGe", "space_group": "R3m", "property": "relaxed structure and formation energy", "method": {"name": "r²SCAN+rVV10", "program": "dft", "known_error": "On layered crystals in our tests, it missed measured formation enthalpies by 0.08 eV per atom and volumes by 1.9% on average. Its competing phases and elements may have used any of our builds. Put on one zero, their energies agreed within 0.13 meV per atom in nine of ten, but about one magnetic run in fifty ended in another state."}, "notes": ["A learned potential took the relaxation's first steps, and DFT finished it. No distortion of lower symmetry was looked for, except any that an order of spins or orbitals brings, so the crystal may be unstable against one.", "The hull is built from a list of measured and predicted phases of these elements, in the same method. Most of those were relaxed by a learned potential and then loosely by DFT, which in a few left the potential's cell as it was.", "In our tests the cohesive energies of 22 transition metals missed by 0.4 eV per atom on average, and a compound carries its elements' errors in proportion.", "The states at the Fermi level are averaged over about 0.1 eV.", "Our list of phases has no other structure of this formula, so none was compared."], "values": {"formation_energy_eV_per_atom": -0.398, "energy_above_hull_meV_per_atom": 113, "cohesive_energy_eV_per_atom": 3.49, "band_gap_eV": 0.0, "states_at_fermi_level_per_eV_per_atom": 0.67, "unenhanced_sommerfeld_coefficient_mJ_per_K2_per_mol_of_atoms": 1.57, "density_g_per_cm3": 4.33, "volume_Å3_per_atom": 34.61, "magnetic_order": "none", "dimensions_of_bonding": 2, "is_polar": true, "nearest_neighbours_Å": {"Cu–Ge": 2.51, "Sr–Cu": 3.2, "Ba–Ge": 3.32}, "neighbours": {"Ba": "3 Ge at 3.32 Å and 3 Cu at 3.35 Å", "Sr": "3 Cu at 3.20 Å and 3 Ge at 3.22 Å", "Cu": "3 Ge at 2.51 Å, 3 Sr at 3.20 Å and 3 Ba at 3.35 Å", "Ge": "3 Cu at 2.51 Å, 3 Sr at 3.22 Å and 3 Ba at 3.32 Å"}, "lowest_mixture_of_other_formulas": [{"formula": "BaSrGe", "space_group": "Pnma", "share_of_atoms": 0.75, "formation_energy_eV_per_atom": -0.68, "structure_is_by_analogy": true}, {"formula": "Cu", "share_of_atoms": 0.25}], "energy_above_that_mixture_meV_per_atom": 113}, "structure": {"cell": {"a": 4.347, "c": 25.379}, "sites": [["Ba", "3a", 0, 0, 0], ["Sr", "3a", 0, 0, 0.1654], ["Cu", "3a", 0, 0, 0.7539], ["Ge", "3a", 0, 0, 0.4192]], "relaxed_in": "r²SCAN+rVV10", "before_relaxation": {"source": "a calculated one from the Alexandria database", "space_group": "R3m", "cell": {"a": 4.399, "c": 25.442}, "sites": [["Ba", "3a", 0, 0, 0], ["Sr", "3a", 0, 0, 0.1668], ["Cu", "3a", 0, 0, 0.7551], ["Ge", "3a", 0, 0, 0.4203]]}}, "notes_on_the_results": {"notes": ["The strongest bonds, judged by their lengths, form layers, and the shortest contact between those is Ba–Sr at 4.95 Å.", "The formation energy is relative to bcc Ba, fcc Sr (ferromagnetic in r²SCAN+rVV10, unlike the real metal; the moments lower that metal by about 8 meV per Sr atom), fcc Cu and diamond Ge.", "No moments survive from a start with parallel spins."]}, "run_times": {"relaxation_and_ground_state": ["The learned potential PET-MAD, first guess at the structure, which DFT may not use (4 atoms): 15 s on 4 vCPUs (AMD EPYC).", "r²SCAN+rVV10 single point, 3 runs (4 atoms): from 9 s (256 k-points, light settings) to 15 s (256 k-points, spin-polarised, light settings) on 4 vCPUs (AMD EPYC), summing to 36 s.", "r²SCAN+rVV10 relaxation (4 atoms, 338 k-points, 7 steps): 26 s on 4 vCPUs (AMD EPYC).", "r²SCAN+rVV10 relaxation (4 atoms, 1,728 k-points, 3 steps): 16 s on 16 vCPUs (AMD EPYC).", "r²SCAN+rVV10 single point with band energies (4 atoms, 392 k-points, bands at 180 k-points): 37 s on 4 vCPUs (AMD EPYC).", "Together these used 12 vCPU-minutes."]}}